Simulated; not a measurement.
{"formula": "RbAg2Br2Cl", "space_group": "P2_1/m", "property": "relaxed structure and formation energy", "method": {"name": "r²SCAN+rVV10", "program": "dft"}, "notes": ["A learned potential took the relaxation's first steps, and DFT finished it. No distortion of lower symmetry was looked for, except any that an order of spins or orbitals brings, so the crystal may be unstable against one.", "The hull is built from a list of measured and predicted phases of these elements, in the same method. Most of those were relaxed by a learned potential and then loosely by DFT, which in a few left the potential's cell as it was.", "In our tests the cohesive energies of 22 transition metals missed by 0.4 eV per atom on average, and a compound carries its elements' errors in proportion.", "A label such as Br1 counts that element's sites, in the structure's order.", "The formation energy is relative to bcc Rb, fcc Ag, solid Br₂ and Cl₂ molecules.", "Our list of phases has no other structure of this formula, so none was compared.", "r²SCAN+rVV10 puts Cu's and Ag's filled d levels too high, so such a compound's gap is typically 1 to 2 eV too narrow, and can close."], "structure": {"cell": {"a": 7.54, "b": 5.822, "c": 8.255, "beta": 107.24}, "sites": [["Rb", "2e", 0.132, 0.25, 0.3291], ["Ag", "4f", 0.4042, 0.002, 0.8225], ["Br", "2e", 0.6207, 0.25, 0.4492], ["Br", "2e", 0.7275, 0.25, 0.9368], ["Cl", "2e", 0.1029, 0.25, 0.7264]], "relaxed_in": "r²SCAN+rVV10", "before_relaxation": {"source": "a calculated one, made by putting other elements into a structure from the Materials Project or the Crystallography Open Database and relaxing it with the learned potential PET-OMat", "space_group": "P2_1/m", "cell": {"a": 7.998, "b": 5.93, "c": 9.156, "beta": 110.27}, "sites": [["Rb", "2e", 0.145, 0.25, 0.365], ["Ag", "4f", 0.3855, 0.0006, 0.8312], ["Br", "2e", 0.6, 0.25, 0.4088], ["Br", "2e", 0.7015, 0.25, 0.9418], ["Cl", "2e", 0.096, 0.25, 0.7157]]}}, "values": {"formation_energy_eV_per_atom": -1.004, "energy_above_hull_meV_per_atom": 47, "cohesive_energy_eV_per_atom": 2.91, "band_gap_eV": 2.13, "gap_is_direct": false, "least_direct_gap_eV": 2.19, "density_g_per_cm3": 4.76, "volume_Å3_per_atom": 28.84, "magnetic_order": "none", "dimensions_of_bonding": 3, "is_polar": false, "nearest_neighbours_Å": {"Ag–Cl": 2.61, "Ag–Br": 2.64, "Rb–Cl": 3.35}, "neighbours": {"Rb": "3 Cl (1 at 3.35 and 2 at 3.37 Å) and 6 Br at 3.52 to 3.97 Å [1 more Br at 4.26 Å]", "Ag": "1 Cl at 2.61 Å, 3 Br (1 at 2.64, 1 at 2.75 and 1 at 2.87 Å) and 3 Ag (1 at 2.86, 1 at 2.89 and 1 at 2.93 Å) [AgClBr₃, with angles of 93 to 119°]", "Br1": "2 Ag at 2.64 Å (68° apart) and 3 Rb (1 at 3.52 and 2 at 3.64 Å)", "Br2": "4 Ag (2 at 2.75 and 2 at 2.87 Å) and 3 Rb (1 at 3.73 and 2 at 3.97 Å)", "Cl": "2 Ag at 2.61 Å (67° apart) and 3 Rb (1 at 3.35 and 2 at 3.37 Å)"}, "lowest_mixture_of_other_formulas": [{"formula": "AgBr", "space_group": "Fm-3m", "share_of_atoms": 0.667, "formation_energy_eV_per_atom": -0.436, "structure_is_from": "the Materials Project"}, {"formula": "RbCl", "space_group": "Pm-3m", "share_of_atoms": 0.333, "formation_energy_eV_per_atom": -2.282, "structure_is_from": "the Materials Project"}], "energy_above_that_mixture_meV_per_atom": 47}, "notes_on_the_results": {"notes": ["Through its 3 Br and 1 Cl, Ag shares edges with 3 Ag, and corners with 2 Ag (Ag–Br–Ag 93°). That count leaves out Rb.", "The RbCl in the mixture lies 5 meV per atom below its usual form, which is in space group Fm-3m (COD 9009736).", "No moments survive from a start with parallel spins.", "The band gap is indirect, from a point near k = (0.5, 0.2, 0) to Γ. The least direct gap lies at Γ. Here k is in the reciprocal axes of the conventional cell."], "on_the_method": {"known_error": "On compounds with a large volume per atom in our tests, it missed measured formation enthalpies by 0.06 eV per atom and volumes by 1.7% on average. Its competing phases and elements may have used any of our builds. Put on one zero, their energies agreed within 0.13 meV per atom in nine of ten, but about one magnetic run in fifty ended in another state."}}, "run_times": {"relaxation_and_ground_state": ["The learned potential PET-MAD, first guess at the structure, which DFT may not use (12 atoms): 20 s on 4 vCPUs (AMD EPYC).", "r²SCAN+rVV10 single point (12 atoms, 24 k-points, spin-polarised): 17 s on 4 vCPUs (Intel Xeon).", "r²SCAN+rVV10 single point (12 atoms, 120 k-points): 6 s on 16 vCPUs (Intel Xeon).", "r²SCAN+rVV10 relaxation, 2 runs (12 atoms, 24 k-points): 4 s (2 steps) and 12 s (8 steps) on 16 vCPUs (Intel Xeon).", "r²SCAN+rVV10 single point with band energies (12 atoms, 24 k-points, bands at 85 k-points): 11 s on 16 vCPUs (Intel Xeon).", "r²SCAN+rVV10 single point with band energies (12 atoms, 24 k-points, bands at 22 k-points): 10 s on 4 vCPUs (AMD EPYC).", "Together these used 12 vCPU-minutes."]}}